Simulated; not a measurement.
{"formula": "SrPbSn2Se4", "space_group": "P2/m", "property": "spin–orbit splittings at the band edges", "method": {"name": "r²SCAN with spin–orbit coupling", "program": "dft", "known_error": "In our tests on 11 semiconductors with no atom heavier than tellurium, r²SCAN's split-off energies were typically 5% under the measured ones (in Carrier and Wei, arXiv:cond-mat/0403409), while its gaps are usually too narrow, and its spin splittings have had only one test against measurement (Sakano et al., arXiv:1205.3005)."}, "notes": ["The bands, and so the gap, were made self-consistent with spin–orbit coupling, with no atom moved.", "The remaining notes are on the crystal's structure and ground state.", "Without spin–orbit coupling, the gap in r²SCAN+rVV10 of a compound of Pb, Bi or Po can be far wider than the real one, as it is in PbTe and Bi₂Te₃.", "With spin–orbit coupling a gap in r²SCAN+rVV10 is usually too narrow, so it needn't be nearer the real one than the gap without."], "values": {"r²SCAN_gap_without_the_coupling_eV": 0.41, "r²SCAN_gap_with_the_coupling_eV": 0.0}, "structure": {"cell": {"a": 7.471, "b": 4.313, "c": 7.496, "beta": 109.38}, "sites": [["Sr", "1a", 0, 0, 0], ["Pb", "1e", 0.5, 0.5, 0], ["Sn", "1f", 0, 0.5, 0.5], ["Sn", "1g", 0.5, 0, 0.5], ["Se", "2m", 0.2467, 0, 0.7425], ["Se", "2n", 0.251, 0.5, 0.2571]], "relaxed_in": "r²SCAN+rVV10", "starting_structure": "a calculated one from the Alexandria database"}, "ground_state": {"method": "r²SCAN+rVV10", "program": "dft", "energy_above_hull_meV_per_atom": 53, "magnetic_order": "none"}, "notes_on_the_results": {"notes": ["With the coupling any gap is under 0.05 eV in this functional, so there are no band edges to tell of.", "HSE06 with the coupling keeps a gap, of 0.12 eV."]}, "run_times": {"this_property": ["r²SCAN single point, 2 runs (8 atoms): 7 s (48 k-points) and 16 s (168 k-points) on 4 vCPUs (Intel Xeon).", "r²SCAN single point with band energies (8 atoms, 120 k-points, bands at 180 k-points): 10 s on 16 vCPUs (Intel Xeon).", "r²SCAN single point with band energies (8 atoms, 120 k-points, bands at 21 k-points): 17 s on 4 vCPUs (Intel Xeon).", "r²SCAN+SOC single point with band energies (8 atoms, 80 k-points, with a search for the band edges over many further k-points): 27 s on 16 vCPUs (Intel Xeon).", "Together these used 13 vCPU-minutes."]}}